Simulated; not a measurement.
{"formula": "Na6BaHg2", "space_group": "P4/mmm", "property": "plasma frequency and Fermi velocity", "method": {"name": "r²SCAN", "program": "The DFT code and BoltzTraP2 26.3.1", "known_error": "In our tests on 28 metals, its plasma frequencies missed the measured ones by 13% in the median and were mostly too high, most of all in the magnets Fe and FeSn, at 1.7 and 2.6 times the measured."}, "notes": ["BoltzTraP2 interpolated the bands from 1155 irreducible k-points. The sums over the Fermi surface are at 300 K, without spin–orbit coupling. The plasma frequency is Drude's, unscreened. All electrons are taken to have one mean free path λ, which isn't calculated. Correlations that make electrons heavier are left out."], "values": {"plasma_frequency_eV": 3.77, "rms_fermi_velocity_1e5_m_per_s": 5.52, "resistivity_times_mean_free_path_1e-16_ohm_m2": 21.6, "lowest_plasma_frequency_eV": 3.48, "highest_plasma_frequency_eV": 4.3, "resistivity_times_mean_free_path_along_best_axis_1e-16_ohm_m2": 18.6, "resistivity_times_mean_free_path_along_worst_axis_1e-16_ohm_m2": 23.5}, "structure": {"cell": {"a": 4.854, "c": 13.052}, "sites": [["Na", "1a", 0, 0, 0], ["Na", "1c", 0.5, 0.5, 0], ["Na", "4i", 0, 0.5, 0.2294], ["Ba", "1b", 0, 0, 0.5], ["Hg", "2h", 0.5, 0.5, 0.3852]], "relaxed_in": "r²SCAN", "starting_structure": "a calculated one from the Alexandria database"}, "ground_state": {"method": "r²SCAN", "program": "dft", "energy_above_hull_meV_per_atom": 19, "magnetic_order": "none"}, "notes_on_the_results": {"notes": ["The plasma frequency is 3.48 eV in the ab plane and 4.30 along c, with a root mean square of 3.77. On their own k-mesh, these sums have 0.61 states per eV and atom at the Fermi level.", "The resistivity times λ is 23.5 × 10⁻¹⁶ Ω m² in the ab plane and 18.6 along c, with a harmonic mean of 21.6."]}, "run_times": {"this_property": ["r²SCAN single point with band energies (9 atoms, 144 k-points, bands at 40 k-points): 23 s on 4 vCPUs (Intel Xeon).", "r²SCAN single point with band energies, 8 runs (9 atoms, 144 k-points): from 12 s (bands at 192 k-points) to 33 s (bands at 1,155 k-points) on 16 vCPUs (Intel Xeon), summing to 3.0 min.", "BoltzTraP2, band interpolation and Boltzmann transport, 5 runs (9 atoms, 7 bands): from 6 s (84 irreducible k-points) to 14 s (1,155 irreducible k-points) on 4 vCPUs (Intel Xeon), summing to 45 s.", "Together these used 52 vCPU-minutes."]}}